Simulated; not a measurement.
{"material": "amorphous SiO₂/largely crystalline HfO₂ with an oxide layer of 50% Dy and 50% Nd", "family": "dipole layers between amorphous silica and largely crystalline hafnia", "design": {"dopant": "Dy", "codopant": "Nd", "share": 50}, "added_cations_1e14_per_cm2": {"Dy": 3.63, "Nd": 3.63}, "method": "Learned potentials made this structure. NEP89 quenched the two films, and PET-MAD relaxed them, and then, with every mass set to 25 u, melted the middle of the stack at 5000 K, held it at 3200 K for 4.5 ps, cooled it to 1400 K in 9 ps and then to 100 K, and relaxed it. r²SCAN in our DFT code at 500 eV (PAW, Γ point, dipole correction) then relaxed it for up to 12 steps, towards 0.12 eV/Å. Atoms tagged 0 stayed where the potentials put them, and those tagged 2 moved as one body. The undoped stacks' and crystalline oxides' values were calculated beforehand in our DFT code, with the same PAW files. A threshold shift is the vacuum step of a blank, which is the same stack with a layer of HfO₂, less this stack's. The learned potential is poor for open 4f shells, so it melted Y in place of Dy, and only the DFT relaxation tells the two apart. There Dy is trivalent, with its 4f electrons held in the core, so their levels are left out of the gap. The learned potential is poor for open 4f shells, so it melted La in place of Nd, and only the DFT relaxation tells the two apart. There Nd is trivalent, with its 4f electrons held in the core, so their levels are left out of the gap.", "check_against_measurements": "This method missed its check: for six elements, differences between mean shifts were 0.32 V off, where 0.25 was allowed and predicting no change gives 0.44. That supports a large change's direction, and not its size. The other quantities are unchecked. Measured with Dy alone, in other stacks: about −0.25 V from a 1 nm cap, of which an unknown share reached the interface (Van Elshocht et al., Journal of Vacuum Science and Technology B 27, 209, 2009). No measured shift was compared for Nd.", "limits": "There is no silicon channel, gate metal or fixed charge, and the layer was put at the interface by hand. The potentials have no explicit long-range electrostatics. PET-MAD's energies favour large dipoles more than r²SCAN's do, so it probably exaggerates differences between layers. The slab's free faces can set its gap. The melt's height is fixed by an assumed volume for each oxide, which the added thickness mostly repeats.", "note": "This is one small glass. Its step scatters from glass to glass by 0.6 to 1.2 V, depending on the layer, so only the mean of many is a prediction. A state's shares are as our DFT code divides it among the atoms, and another division would give other shares.", "caution": "Some of these results are doubtful; see the notes after them.", "zero_of_the_shifts": "The blank only adds HfO₂ to HfO₂, which should shift nothing, yet its vacuum step lies 0.26 ± 0.05 V from that of the stack with no layer, for an unknown cause. So the zero of these shifts is unsure by about that much, and those from the blank were mostly more negative than the measured ones.", "threshold_shift_of_all_cells_V": {"mean": -0.592, "standard_error": 0.069, "cells": 128, "mean_from_the_stack_with_no_layer": -0.327}, "r2SCAN": {"vacuum_step_hafnia_less_silica_eV": -1.092, "slab_gap_eV": 4.122, "highest_filled_state_shares": {"O": 0.95, "Si": 0.02, "Hf": 0.02, "Nd": 0.0, "Dy": 0.01}, "lowest_empty_state_shares": {"O": 0.4, "Si": 0.0, "Hf": 0.6, "Nd": 0.0, "Dy": 0.01}, "threshold_shift_V": -0.323, "largest_force_left_eV_per_angstrom": 0.039, "dopants": {"Dy": {"effective_coordination_number": 5.58, "oxygen_bond_angstrom": 2.266, "share_of_its_oxygens_on_Si": 0.25, "share_of_its_oxygens_on_Hf": 0.75}, "Nd": {"effective_coordination_number": 5.01, "oxygen_bond_angstrom": 2.385, "share_of_its_oxygens_on_Si": 0.53, "share_of_its_oxygens_on_Hf": 0.47}}, "Si_O_Si_bridges": 42, "oxygens_on_one_Si": 12, "O_O_bonds": 0}, "structure_from_the_learned_potentials": {"cell_angstrom": [10.5, 10.5, 29.0], "elements": "O O O O O Si Si O Si Si Si O Si Si O O O Si O Si Si O O Si Si Si O O O O O Si O O O O O O O O Si O O O Si O O O O O O O O Si O O O Si Si O Si Si Si O Si O Si O O O O O Hf O O O Hf O Hf O O O O O O O Hf O O O Hf Hf O O O O Hf O O O O O O Hf Hf O Hf O Hf O O Hf O O Hf Hf O O Hf O Hf O Hf O Hf O Hf O O Hf O Hf O O Hf O O O O O O O Hf Hf Nd Dy Dy Nd O Dy O Nd O O Nd O O O O O O O O Dy", "tags": "10101100000011110010110100110001001100111010000101011100101101001011011021122222121211221221222121211111111222211122211221121112221212122121121111111111111111111111", "positions_angstrom": [[10.018, 7.467, 10.566], [6.463, 9.793, 5.13], [8.355, 6.138, 12.033], [7.145, 3.904, 5.511], [4.819, 5.35, 15.166], [9.326, 0.814, 8.873], [5.062, 9.721, 5.968], [4.737, 3.018, 6.054], [2.286, 0.317, 6.048], [1.471, 7.931, 7.317], [6.609, 5.971, 8.404], [3.157, 4.156, 7.784], [2.068, 5.289, 11.841], [9.679, 5.985, 11.1], [1.307, 8.199, 8.905], [2.519, 3.874, 12.482], [5.326, 6.929, 8.029], [5.747, 4.28, 6.246], [4.431, 7.67, 14.4], [3.699, 2.698, 7.244], [0.414, 8.778, 10.138], [4.84, 2.892, 10.781], [3.79, 0.089, 5.412], [6.075, 2.596, 11.779], [8.681, 3.822, 6.079], [6.807, 9.943, 8.398], [2.374, 2.662, 9.816], [5.81, 9.692, 12.505], [4.597, 8.189, 5.859], [6.177, 4.528, 7.797], [0.676, 4.201, 8.423], [3.866, 1.904, 9.951], [8.748, 3.639, 7.699], [8.982, 10.395, 5.191], [0.38, 5.449, 12.068], [6.653, 5.962, 10.031], [1.889, 9.407, 6.76], [8.011, 6.479, 7.683], [9.764, 2.212, 9.638], [7.712, 0.797, 8.709], [2.151, 4.116, 9.075], [4.516, 2.015, 8.463], [7.021, 3.913, 11.684], [9.978, 0.842, 7.408], [9.97, 1.032, 5.792], [5.452, 10.163, 7.508], [8.366, 7.775, 5.368], [2.301, 5.254, 10.195], [2.732, 6.909, 7.065], [1.335, 9.304, 11.344], [0.962, 0.732, 5.184], [6.979, 6.873, 14.885], [3.527, 0.537, 10.694], [5.566, 6.505, 14.244], [9.45, 2.54, 5.432], [2.49, 1.681, 6.922], [5.782, 6.074, 12.644], [7.912, 9.303, 5.709], [6.963, 10.131, 11.461], [6.627, 9.421, 9.954], [9.066, 6.73, 6.423], [6.908, 5.518, 11.588], [4.341, 6.862, 6.72], [4.889, 5.607, 5.814], [8.968, 10.222, 13.659], [9.337, 5.275, 5.741], [9.736, 3.706, 8.958], [8.404, 9.727, 12.128], [0.046, 7.358, 6.753], [2.575, 6.737, 12.312], [9.309, 4.85, 10.009], [7.828, 9.237, 7.343], [9.55, 9.356, 22.33], [2.116, 5.505, 14.65], [10.193, 3.75, 17.462], [0.163, 0.606, 22.05], [6.882, 7.606, 23.421], [5.73, 2.356, 23.86], [4.291, 2.354, 22.34], [2.922, 9.348, 23.802], [1.283, 8.108, 18.557], [0.478, 5.856, 23.866], [4.167, 5.902, 20.185], [5.731, 5.859, 23.86], [6.748, 2.164, 19.58], [10.128, 5.96, 15.667], [6.882, 4.107, 23.426], [2.921, 5.851, 23.814], [9.278, 9.242, 20.185], [0.164, 4.104, 22.053], [9.548, 2.356, 22.332], [2.894, 7.512, 19.626], [2.885, 0.604, 21.855], [5.411, 4.104, 22.044], [2.922, 2.347, 23.819], [1.936, 5.375, 17.148], [9.549, 5.856, 22.329], [8.876, 0.578, 18.272], [0.479, 2.354, 23.87], [6.786, 4.242, 18.04], [9.214, 5.746, 19.875], [7.933, 0.817, 14.175], [4.678, 1.938, 15.756], [7.85, 4.08, 19.73], [0.894, 4.366, 15.836], [0.921, 0.306, 19.597], [3.156, 6.739, 15.911], [5.412, 7.602, 22.034], [4.293, 5.852, 22.339], [2.888, 7.592, 21.854], [8.169, 2.36, 23.798], [7.822, 7.641, 19.62], [3.09, 0.153, 13.549], [9.112, 8.008, 17.843], [1.63, 7.602, 23.439], [1.629, 4.101, 23.446], [8.138, 4.106, 21.841], [1.939, 8.231, 15.531], [7.628, 8.202, 16.183], [8.138, 0.61, 21.841], [6.879, 0.607, 23.423], [4.142, 4.197, 18.176], [2.856, 0.723, 19.73], [8.169, 9.357, 23.79], [2.84, 4.188, 19.714], [1.712, 2.668, 19.131], [7.704, 0.449, 19.848], [2.886, 4.094, 21.862], [0.48, 9.354, 23.867], [4.295, 9.352, 22.332], [9.335, 2.541, 20.105], [1.631, 0.602, 23.441], [4.022, 2.377, 20.234], [0.166, 7.607, 22.045], [5.483, 5.769, 18.484], [5.731, 9.356, 23.853], [8.17, 5.86, 23.793], [3.665, 0.717, 17.949], [8.14, 7.604, 21.838], [6.695, 9.288, 19.706], [1.63, 5.803, 19.794], [5.409, 0.606, 22.038], [10.458, 2.036, 18.438], [10.398, 9.566, 18.401], [0.363, 7.355, 14.072], [5.861, 0.529, 14.445], [5.204, 2.353, 17.896], [1.553, 1.172, 12.158], [5.451, 2.457, 13.25], [0.098, 6.16, 18.192], [6.425, 9.641, 16.063], [2.52, 0.404, 15.858], [9.956, 10.038, 9.655], [3.918, 7.102, 17.842], [3.643, 8.811, 12.154], [0.009, 0.189, 13.487], [6.764, 7.196, 17.833], [3.642, 9.34, 20.17], [9.014, 8.891, 14.691], [6.889, 1.266, 11.318], [6.73, 5.863, 20.078], [1.886, 2.701, 15.213], [0.574, 0.518, 17.084], [3.803, 3.533, 14.339]]}, "structure_after_r2SCAN": {"cell_angstrom": [10.5, 10.5, 29.0], "elements": "O O O O O Si Si O Si Si Si O Si Si O O O Si O Si Si O O Si Si Si O O O O O Si O O O O O O O O Si O O O Si O O O O O O O O Si O O O Si Si O Si Si Si O Si O Si O O O O O Hf O O O Hf O Hf O O O O O O O Hf O O O Hf Hf O O O O Hf O O O O O O Hf Hf O Hf O Hf O O Hf O O Hf Hf O O Hf O Hf O Hf O Hf O Hf O O Hf O Hf O O Hf O O O O O O O Hf Hf Nd Dy Dy Nd O Dy O Nd O O Nd O O O O O O O O Dy", "tags": "10101100000011110010110100110001001100111010000101011100101101001011011021122222121211221221222121211111111222211122211221121112221212122121121111111111111111111111", "positions_angstrom": [[9.996, 7.544, 10.633], [6.463, 9.793, 5.13], [8.306, 6.167, 11.999], [7.145, 3.904, 5.511], [4.638, 5.478, 15.035], [9.3, 0.84, 8.861], [5.062, 9.721, 5.968], [4.737, 3.018, 6.054], [2.286, 0.317, 6.048], [1.471, 7.931, 7.317], [6.609, 5.971, 8.404], [3.157, 4.156, 7.784], [2.025, 5.405, 11.756], [9.624, 6.027, 11.055], [1.275, 8.213, 8.906], [2.515, 3.974, 12.332], [5.326, 6.929, 8.029], [5.747, 4.28, 6.246], [4.285, 7.744, 14.122], [3.699, 2.698, 7.244], [0.387, 8.834, 10.119], [4.805, 2.987, 10.731], [3.79, 0.089, 5.412], [6.044, 2.657, 11.715], [8.681, 3.822, 6.079], [6.807, 9.943, 8.398], [2.353, 2.685, 9.811], [5.743, 9.686, 12.426], [4.597, 8.189, 5.859], [6.177, 4.528, 7.797], [0.676, 4.201, 8.423], [3.856, 1.948, 9.94], [8.748, 3.639, 7.699], [8.982, 10.395, 5.191], [0.329, 5.476, 12.002], [6.65, 5.986, 10.009], [1.889, 9.407, 6.76], [8.011, 6.479, 7.683], [9.752, 2.232, 9.642], [7.689, 0.818, 8.687], [2.148, 4.14, 9.061], [4.516, 2.015, 8.463], [7.066, 3.912, 11.604], [9.978, 0.842, 7.408], [9.97, 1.032, 5.792], [5.452, 10.163, 7.508], [8.366, 7.775, 5.368], [2.276, 5.332, 10.113], [2.732, 6.909, 7.065], [1.287, 9.444, 11.301], [0.962, 0.732, 5.184], [6.848, 6.942, 14.585], [3.52, 0.576, 10.664], [5.405, 6.564, 14.043], [9.45, 2.54, 5.432], [2.49, 1.681, 6.922], [5.643, 5.994, 12.501], [7.912, 9.303, 5.709], [6.896, 10.16, 11.408], [6.608, 9.41, 9.926], [9.066, 6.73, 6.423], [6.877, 5.511, 11.546], [4.341, 6.862, 6.72], [4.889, 5.607, 5.814], [8.89, 10.383, 13.551], [9.337, 5.275, 5.741], [9.734, 3.724, 8.951], [8.358, 9.819, 12.04], [0.046, 7.358, 6.753], [2.453, 6.906, 12.121], [9.28, 4.913, 9.945], [7.828, 9.237, 7.343], [9.216, 9.375, 21.919], [1.899, 5.64, 14.314], [9.94, 3.82, 17.036], [-0.171, 0.625, 21.639], [6.548, 7.625, 23.01], [5.396, 2.375, 23.449], [3.957, 2.373, 21.93], [2.588, 9.366, 23.392], [1.0, 8.142, 18.141], [0.144, 5.875, 23.455], [3.848, 5.911, 19.776], [5.397, 5.878, 23.449], [6.47, 2.174, 19.258], [9.917, 6.094, 15.349], [6.548, 4.126, 23.015], [2.587, 5.87, 23.403], [8.963, 9.284, 19.786], [-0.17, 4.123, 21.642], [9.214, 2.375, 21.922], [2.585, 7.541, 19.234], [2.551, 0.623, 21.444], [5.077, 4.123, 21.633], [2.588, 2.366, 23.408], [1.686, 5.43, 16.775], [9.215, 5.875, 21.918], [8.575, 0.599, 17.856], [0.145, 2.372, 23.459], [6.472, 4.222, 17.659], [8.902, 5.78, 19.493], [7.786, 0.913, 14.056], [4.407, 1.964, 15.531], [7.548, 4.096, 19.339], [0.646, 4.462, 15.43], [0.577, 0.35, 19.218], [2.917, 6.847, 15.593], [5.078, 7.621, 21.624], [3.959, 5.871, 21.929], [2.554, 7.611, 21.443], [7.835, 2.379, 23.387], [7.517, 7.641, 19.241], [3.061, 0.269, 13.395], [8.847, 8.016, 17.518], [1.296, 7.62, 23.028], [1.295, 4.12, 23.035], [7.804, 4.125, 21.43], [1.779, 8.394, 15.159], [7.467, 8.258, 15.892], [7.804, 0.629, 21.43], [6.545, 0.626, 23.012], [3.828, 4.218, 17.772], [2.51, 0.744, 19.345], [7.836, 9.376, 23.38], [2.508, 4.227, 19.298], [1.416, 2.684, 18.69], [7.413, 0.433, 19.435], [2.552, 4.113, 21.451], [0.146, 9.373, 23.456], [3.961, 9.371, 21.921], [9.049, 2.581, 19.686], [1.297, 0.621, 23.03], [3.708, 2.396, 19.807], [-0.168, 7.626, 21.634], [5.192, 5.779, 18.069], [5.397, 9.375, 23.442], [7.836, 5.879, 23.382], [3.362, 0.683, 17.601], [7.806, 7.623, 21.427], [6.387, 9.29, 19.308], [1.31, 5.835, 19.4], [5.075, 0.625, 21.628], [10.142, 2.088, 18.003], [10.118, 9.615, 18.003], [0.221, 7.493, 13.774], [5.684, 0.584, 14.292], [4.893, 2.364, 17.663], [1.539, 1.285, 12.063], [5.411, 2.577, 13.182], [-0.202, 6.19, 17.796], [6.265, 9.695, 15.854], [2.261, 0.554, 15.568], [9.899, 10.041, 9.614], [3.66, 7.174, 17.494], [3.555, 8.944, 12.062], [-0.099, 0.43, 13.356], [6.506, 7.189, 17.446], [3.314, 9.364, 19.784], [8.962, 9.015, 14.532], [6.766, 1.285, 11.242], [6.406, 5.864, 19.68], [1.679, 2.781, 14.835], [0.284, 0.568, 16.699], [3.706, 3.606, 14.197]]}, "notes_on_the_results": {"known_limit": "Where our DFT code holds a lanthanide's 4f shell in the core, it uses pslibrary's PAW files with an added f projector. That projector was set by agreement with VASP, so a repeat in VASP isn't wholly independent. "}, "run_times": ["melt and quench of 2 cells with the learned potential PET-MAD, 64 runs (164 atoms): 3,372 to 6,911 s each on 4 vCPUs (AMD EPYC).", "r²SCAN relaxation in our DFT code, 128 runs (164 atoms): 130 to 1,704 s each on 16 vCPUs (AMD EPYC, Intel Xeon).", "HSE06 single point in our DFT code, 4 runs (164 atoms): 450 to 790 s each on 16 vCPUs (AMD EPYC)."]}